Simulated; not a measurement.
{"film": "amorphous Ga–Zn oxide (Ga:Zn = 1:1)", "defect": "an oxygen vacancy", "method": "Plane-wave PAW DFT in VASP 6.6.1, with the potentials In_d, Ga_d_GW, Zn, O and H, at 450 eV, in a periodic amorphous cell of about 72 metal atoms, made self-consistent at the one k-point (¼, ¼, ¼). Each run begins with a rough one in PBEsol, which in a charged cell gives a BRMIX warning, as it starts from neutral atoms. Every run is a single point at a structure that r²SCAN relaxed in our DFT code, in a cell that a learned potential had quenched. A defect's structure is a minimum from a search about one site. It needn't be the lowest there, nor its charge the stable one. The cell has one defect for about 100 O, and a uniform background cancels any charge. Its O are matched to the perfect film's by the least movement, which also names any vacant site, and a distance from the defect is from the nearest of that site and its H. The O K edge is the absorption of X-rays by one O's 1s electron, in the dipole approximation, as the mean of three polarisations. The cell is made self-consistent, without spin, with a whole 1s electron or half of one taken from that O and from the cell, in the meta-GGA r²SCAN or LAK. With that density held, the empty levels are found at four special k-points. A line's energy is its level, plus the cost in total energy of the whole hole in the same functional, plus one constant for each method, which puts crystalline ZnO's highest peak at 537.6 eV, the median of seven published spectra, which span 1.1 eV. Lines are Gaussians, 1 eV wide at half height, and there are no vibrations or excitations of a second electron. Everything is for 528 to 548 eV. The edge is where the cross-section first reaches 0.25 Mb, the mean energy is weighted by it, and a peak is a maximum that stands out by 3% of the highest. An initial-state shift is the depth of r²SCAN's 1s level with no hole, less the mean in the perfect cell. For that, the levels of the half of the atoms that lie furthest from the defect are aligned with the perfect cell's. The O is the hydroxyl's, or at a vacancy the one within 4 Å whose level the vacancy changes most, up or down. It's compared with the O at the same site of the perfect film. A film's spectrum would be the mean over all its O. The initial-state shifts aren't corrected for the charged defect's periodic images or background. In, Ga and Zn count as bonded to O within 2.65, 2.35 and 2.5 Å, and to H within 2.45, 2.2 and 2.25, and H to O within 1.3.", "film's_making": "The film is modelled by 8 cubic, periodic and stoichiometric cells of 162 atoms, with no surface and no hydrogen of their own. A learned potential cooled each from a melt, at 10 K/ps from 1,900 to 700 K, at no pressure. r²SCAN relaxed the cells to zero pressure, though a cube keeps a shear stress of about 1 GPa, and aged them: it put a vacancy (neutral, and +2) or a proton at each O, or a hydride beside each metal atom, relaxed, undid that and relaxed again, and kept any form that was over 0.04 eV lower with no O–O or metal–metal bond. A wider search can still find lower ones. A sputtered or ALD film isn't made so, and its structure may differ.", "known_errors": "At three sites in r²SCAN with a whole hole, a 3×3×3 mesh in place of the four k-points changed the cross-section by 1% on average, and moved the edge and peaks by at most 0.1 eV, though a faint peak can come or go. No larger cell was tried, and no second code has repeated a spectrum.", "lab_check": "Six measured peaks of crystalline β-Ga₂O₃, In₂O₃ and Mg(OH)₂ were compared with our nearest ones. On the scale that we had fixed beforehand, from the highest peaks of ZnO and MgO, r²SCAN's with a whole hole were 1.0 eV off on average, or 30% of the peaks' spacing, which misses our bar of 15%. That matched different peaks of MgO, so after seeing the spectra we set the scale here on ZnO alone. On it the miss is 0.5 eV (15%) with a whole hole in either functional, which is no fresh test. Half a hole does as well on the oxides, but gives no separate first peak in the hydroxide. The heights weren't checked, and we found no measured spectrum of a film like these or of a defect.", "series": "O K edges: oxygen vacancies in amorphous Ga–Zn oxide (Ga:Zn = 1:1)", "cell": {"name": "cell 2, site 115", "atoms_with_no_defect": "Ga36 Zn36 O90", "side_Å": 12.53, "film's_density_g/cm³": 5.17}, "charge": "+2", "metals_about_the_vacant_site_in_the_perfect_film": "Ga2Zn", "atoms_within_4_Å_of_the_defect_or_described_below,_by_their_numbers_in_this_cell,_xyz_in_Å": "the vacant site: 0.00 0.00 0.00; Ga 22: 1.13 -1.52 -0.20; O 136: -0.64 -1.49 -1.02; Ga 33: -1.33 -0.06 1.55; Zn 68: -0.47 1.93 -0.87; O 99: 0.05 -1.46 1.62; O 91: 2.29 -0.12 0.35; O 137: -1.66 1.56 0.70; O 154: 1.31 1.76 -1.59; O 145: -1.97 1.09 -1.96; O 90: -2.79 -1.00 0.79; Zn 52: -1.31 -0.61 -2.72; Ga 17: -2.07 -2.37 -0.27; O 130: 1.95 -1.69 -1.89; Zn 70: 3.02 1.05 -1.08; Ga 16: 2.71 0.90 1.82; O 126: -0.87 0.41 3.27; Zn 50: -3.30 1.06 -0.46; O 100: 1.66 2.33 2.15; O 106: 1.76 -3.25 0.26; Ga 34: -0.35 -3.27 2.07; Zn 64: 0.58 -0.79 3.77; O 114: -0.46 3.91 -0.67", "O": "atom 136", "is": "the most changed O within 4 Å", "neighbours_(and_how_many_O_each_metal_has)": "Ga at 1.84 Å (4 O), Ga at 1.96 Å (5 O), Zn at 2.02 Å (4 O)", "from_the_defect_Å": 1.92, "in_the_perfect_film": "Ga at 1.77 Å (4 O), Zn at 1.93 Å (4 O), Zn at 2.06 Å (4 O)", "moved_from_there_Å": 1.07, "initial-state_shift_in_r²SCAN_eV": 0.29, "of_which_the_change_from_the_perfect_film_eV": 1.06, "absorption_in_the_perfect_film": {"cross-section_in_Mb_at_every_0.5_eV_from_528_eV": {"r²SCAN, whole hole": "0.00 0.00 0.00 0.00 0.01 0.04 0.10 0.19 0.30 0.45 0.58 0.72 0.80 0.75 0.75 0.84 0.82 0.79 0.82 0.73 0.66 0.74 0.86 0.82 0.67 0.54 0.50 0.48 0.44 0.39 0.35 0.35 0.41 0.48 0.46 0.44 0.42 0.36 0.30 0.27 0.29", "r²SCAN, half a hole": "0.00 0.00 0.00 0.00 0.02 0.06 0.12 0.19 0.30 0.39 0.50 0.66 0.74 0.74 0.79 0.82 0.86 0.97 0.95 0.77 0.71 0.89 1.06 1.01 0.86 0.78 0.74 0.66 0.55 0.47 0.43 0.46 0.55 0.56 0.54 0.55 0.49 0.40 0.35 0.35 0.37", "LAK, whole hole": "0.00 0.00 0.00 0.00 0.01 0.05 0.12 0.20 0.31 0.46 0.59 0.72 0.79 0.72 0.72 0.80 0.80 0.79 0.79 0.68 0.61 0.71 0.82 0.79 0.66 0.54 0.49 0.46 0.43 0.39 0.35 0.36 0.41 0.47 0.45 0.43 0.40 0.34 0.29 0.27 0.29"}, "peaks_in_eV_(and_Mb)": {"r²SCAN, whole hole": "534.0 (0.80), 535.6 (0.85), 536.9 (0.82), 539.1 (0.87), 544.6 (0.48)", "r²SCAN, half a hole": "536.7 (0.99), 539.1 (1.07), 544.3 (0.56)", "LAK, whole hole": "533.9 (0.79), 535.7 (0.81), 539.1 (0.82), 544.6 (0.47)"}, "edge_eV": {"r²SCAN, whole hole": 531.81, "r²SCAN, half a hole": 531.79, "LAK, whole hole": 531.75}, "mean_energy_eV": {"r²SCAN, whole hole": 538.75, "r²SCAN, half a hole": 539.13, "LAK, whole hole": 538.71}}, "absorption_with_the_defect": {"cross-section_in_Mb_at_every_0.5_eV_from_528_eV": {"r²SCAN, whole hole": "0.00 0.00 0.00 0.00 0.00 0.00 0.02 0.07 0.18 0.45 0.74 0.85 0.87 0.93 1.04 1.00 0.96 0.93 0.83 0.75 0.75 0.68 0.62 0.60 0.52 0.43 0.38 0.35 0.35 0.36 0.36 0.33 0.32 0.34 0.39 0.42 0.44 0.43 0.39 0.37 0.38", "r²SCAN, half a hole": "0.00 0.00 0.00 0.00 0.00 0.01 0.04 0.10 0.22 0.40 0.58 0.69 0.73 0.85 1.00 1.11 1.17 1.13 1.00 1.02 1.05 0.91 0.83 0.78 0.68 0.57 0.49 0.46 0.47 0.46 0.41 0.38 0.37 0.42 0.47 0.51 0.51 0.46 0.43 0.42 0.44", "LAK, whole hole": "0.00 0.00 0.00 0.00 0.00 0.00 0.03 0.08 0.22 0.50 0.73 0.81 0.84 0.93 1.04 0.97 0.91 0.89 0.81 0.74 0.73 0.65 0.59 0.56 0.50 0.42 0.36 0.34 0.34 0.35 0.36 0.34 0.32 0.34 0.38 0.41 0.43 0.42 0.39 0.37 0.37"}, "peaks_in_eV_(and_Mb)": {"r²SCAN, whole hole": "535.1 (1.04), 546.1 (0.44)", "r²SCAN, half a hole": "536.1 (1.17), 537.8 (1.06), 545.7 (0.52)", "LAK, whole hole": "535.0 (1.04), 546.2 (0.43)"}, "edge_eV": {"r²SCAN, whole hole": 532.16, "r²SCAN, half a hole": 532.1, "LAK, whole hole": 532.07}, "mean_energy_eV": {"r²SCAN, whole hole": 538.57, "r²SCAN, half a hole": 538.89, "LAK, whole hole": 538.55}}, "change_from_the_perfect_film_eV": {"edge": {"r²SCAN, whole hole": 0.34, "r²SCAN, half a hole": 0.31, "LAK, whole hole": 0.32}, "mean energy": {"r²SCAN, whole hole": -0.18, "r²SCAN, half a hole": -0.24, "LAK, whole hole": -0.16}}, "run_times": ["r²SCAN ground state, with core levels and field gradients, in VASP, 2 runs (161 to 162 atoms): 400 to 442 s each on 16 vCPUs (Intel Xeon).", "r²SCAN single point with a core hole, and its absorption at that density, in VASP, 2 runs (161 to 162 atoms): 1,335 to 1,569 s each on 16 vCPUs (Intel Xeon).", "r²SCAN single point with half a core hole, and its absorption at that density, in VASP, 2 runs (161 to 162 atoms): 1,127 to 1,844 s each on 16 vCPUs (Intel Xeon).", "LAK single point with a core hole, and its absorption at that density, in VASP, 2 runs (161 to 162 atoms): 1,393 to 1,735 s each on 16 vCPUs (AMD EPYC, Intel Xeon).", "LAK ground state, with core levels and field gradients, in VASP, 2 runs (161 to 162 atoms): 468 to 536 s each on 16 vCPUs (Intel Xeon)."]}